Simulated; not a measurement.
{"formula": "Na2Al2SnO6", "space_group": "P-31m", "property": "band gap", "method": {"name": "HSE06, without phonons or spin–orbit coupling, but for the values that name the coupling", "program": "dft", "known_error": "In our tests on crystals other than halides to which it gave 4 to 6 eV, HSE06 missed 14 measured band gaps by 0.4 eV on average, nearly always too narrow, and 28 edges of absorption by as much, either way."}, "notes": ["The change that spin–orbit coupling makes to the gap is from HSE06 made self-consistent with it."], "values": {"band_gap_eV": 5.67, "gap_type": "indirect", "valence_top_at": "M", "conduction_bottom_at": "Γ", "least_direct_gap_eV": 5.82, "least_direct_gap_at": "Γ", "band_gap_with_spin_orbit_eV": 5.66, "least_direct_gap_with_spin_orbit_eV": 5.8}, "structure": {"cell": {"a": 5.076, "c": 5.594}, "sites": [["Na", "2c", "1/3", "2/3", 0], ["Al", "2d", "1/3", "2/3", 0.5], ["Sn", "1b", 0, 0, 0.5], ["O", "6k", 0.3549, 0, 0.3172]], "relaxed_in": "r²SCAN", "starting_structure": "a calculated one from the Alexandria database"}, "ground_state": {"method": "r²SCAN", "program": "dft", "energy_above_hull_meV_per_atom": 57, "band_gap_eV": 4.6, "band_gap_with_spin_orbit_eV": 4.6, "magnetic_order": "none"}, "run_times": {"this_property": ["HSE06 single point with band energies (11 atoms, 4×4×4 k-mesh, bands at 1 k-point): 8 s on 16 vCPUs (AMD EPYC).", "HSE06 single point (11 atoms, 48 k-points): 8 s on 16 vCPUs (Intel Xeon).", "HSE06+SOC single point (11 atoms, 48 k-points): 19 s on 16 vCPUs (AMD EPYC).", "Together these used 9.3 vCPU-minutes."]}}